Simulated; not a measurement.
{"reaction": "[CuBr(H₂O)₄]⁺ + Br⁻ ⇌ [CuBr₂(H₂O)₃] + H₂O", "what": "Binding of Br⁻, to give Cu(II) with 2 × bromide, at a net charge of 0", "ligand": {"name": "bromide", "as_a_neutral_molecule": "HBr", "SMILES_without_its_movable_protons,_and_with_its_donors_numbered": "[Br-:1]"}, "about": "An equilibrium in water at 25 °C and infinite dilution, of the sort that decides what wet etches, cleans and polishes dissolve and keep in solution. A complex here has one central atom, and is given in its lowest form found, with whatever number of bound waters that has. Ions and ligands are crossed to fill series, so many of these species would really precipitate, polymerise or react further, or form too slowly to be seen, and none of that is considered.", "series": ["Binding of Br⁻, to give M(II) with 2 × bromide, at a net charge of 0", "Binding of L, with a charge of −1, to give Cu(II) with 2 × L, at a net charge of 0", "Binding of Br⁻, to give Cu(II) with n × bromide, at a net charge of +2 − n"], "method": {"solvent": "There are two models of the water, both inside a continuum. The fuller one gives each solute 12 explicit outer waters, beyond any that are bound to its centre. The other has no outer waters. The continuum has no hydrogen bonds, and hydrates small or highly charged ions too weakly, so without outer waters a reaction that neutralises charge is often too favourable by many powers of ten.", "structures": "The learned potential OrbMol-v2, with a cheap continuum and corrections from DFT, searched the number of bound waters, the donors, the protons' places, the shape and the conformation. The lowest forms were then relaxed in B3LYP-D4 by PySCF, in C-PCM water with SMD's radii, with def2-SVP on H to F, def2-TZVP on heavier atoms (less the main groups' f functions), and diffuse functions on N, chalcogens and halogens. They were ranked by their free energy in ωB97M-V, the main method, less 8 kJ/mol for each bound water, which is our estimate of its gain from outer waters. The lowest was given outer waters, as were any close second and any likely form with one or two more bound waters, which may last only among outer ones. The lowest of those was then taken, by that method and the potential's vibrations, or by DFT's own where those were in doubt. It's used in every method. The model with no outer waters uses the form from which that cluster was begun, which needn't be its own lowest. Except under its clusters, a species is described below as it is with no outer waters.", "outer_waters": "The learned potential searched about 250 arrangements of the outer waters on that form, and B3LYP-D4 relaxed the whole of the likeliest cluster in which the solute keeps its protons and ligands. Its vibrations are from one-sided differences of DFT's forces, less the potential's estimate of their anharmonic error. A solute X has the chemical potential of X(H₂O)₁₂, less that of (H₂O)₁₂ at a twelfth of the liquid's concentration. One minimum so stands for the liquid's many arrangements. Bound waters may come off as it relaxes, which leaves more than 12 outer ones, and those further ones are subtracted at water's own chemical potential. The solute's conformation isn't searched again among the waters, so it may keep an inner hydrogen bond that they would really open. A free ligand, or an ion with only water's ligands, usually has the mean of two or three independent searches. Any CCSD(T) value with outer waters is ωB97M-V's, plus what CCSD(T) changes in the reaction without them, in which each proton is for this counted as H₃O⁺ less H₂O. There is none if a species has another form among the waters.", "free_energies": "All methods share the terms for nuclear motion: a rigid rotor with B3LYP-D4's unscaled harmonic vibrations, from differences of its forces, with Grimme's free-rotor entropy for modes under about 100 cm⁻¹. Small imaginary wavenumbers, which waters' nearly free turns often give, count as real. The terms include the spin's multiplicity and the symmetry number, which for a complex and its clusters is that of its donors on the nearest ideal polyhedron, halved if it's chiral and its ligand isn't. A linear complex has the whole molecule's, if that is larger. Other forms, conformers and orbital degeneracy aren't counted. Solutes are at 1 mol/L, and water is the pure liquid.", "energies": "Final energies are single points by PySCF, in the def2-TZVPD basis with density fitting, in SMD's continuum of water at 25 °C, with SMD18's radii for Br and I and at least 2 Å for each metal. Elements past Kr have def2's scalar-relativistic core potentials, and there is no other relativity, no spin–orbit coupling and no counterpoise correction. The second continuum is C-PCM, with 1.2 times the van der Waals radii (1.32 Å for H, and at least 2.4 Å for metals) and no surface tensions. The values in a vacuum are on the same structures. There most ions with two or more negative charges don't bind their last electrons, which only the basis holds in. Open shells are unrestricted. Several fillings of the centre's open shell were tried where its levels lie close.", "water": "With outer waters, a water molecule's chemical potential is the step from (H₂O)₁₂ to (H₂O)₁₃, by the means of about 16 searches of each. Without them, it's that of one molecule in the continuum, at 55.34 mol/L.", "properties": "Charges, spins and Wiberg's bond orders are of ωB97M-V's orbitals in SMD, in intrinsic atomic orbitals that are built on the free atoms' Hartree–Fock orbitals. The frontier levels are that calculation's too, where the lowest empty one is often a diffuse state, and the dipole is about the centre of mass.", "tests": "Of 464 species that were searched again with twice the starts, 13 came out over 14 kJ/mol lower with outer waters, which is 2.5 powers of ten in a constant, and 13 as much higher. The largest fall was 25 kJ/mol. Of 925 searches of outer waters on ions that had several, 1 ended over 25 kJ/mol above their middle one, or the lower of two. Such a stray is left out, but wouldn't be noticed in a complex with a ligand, which nearly always has only one. In 189 reactions with no outer waters, ωB97M-V/def2-QZVPPD was 2.9 kJ/mol from the main method on average (4.2% of their free energies' mean size). In 189 reactions with no outer waters, ωB97M-V by Psi4 was 0.9 kJ/mol from the main method on average (1.3% of their free energies' mean size).", "runs": "The runs below include those on rival forms, whose warnings needn't apply to the forms that are used."}, "results": [{"model": "with 12 outer waters", "equation": "[CuBr(H₂O)₄]⁺ + Br⁻ ⇌ [CuBr₂(H₂O)₃] + H₂O", "known_error": "Against 553 binding constants that were measured, or follow from measured constants, ωB97M-V's values with 12 outer waters were 2.5 powers of ten off on average (50% of their mean size), with a mean error of +1.8. The other methods' average misses were: PBE0-D3(BJ) 3.3, r²SCAN-D4 2.9, CCSD(T) 2.5 (on 131). Between like-charged cases that differ only in the ion or the ligand, the 2741 changes were off by 67% of their measured mean size, and 92% of the 1754 of a power of ten or more had the right sign. Within one oxidation state, the 2708 changes were off by 67% of their measured mean size, and 92% of the 1736 of a power of ten or more had the right sign. The check of ωB97M-V, whose marks were 2 powers of ten, 50% and 85%, was missed. For the 270 with a ligand that we class, like this one, as binding by one donor, the mean error was +0.3, with a standard deviation of 1.9. For the 47 with this case's charges, the mean error was +0.0, with a standard deviation of 2.1. For the 59 with this ion, the mean error was +2.8, with a standard deviation of 2.0. For the 9 with this ligand, the mean error was −0.7, with a standard deviation of 1.3.", "scatter": "Independent searches of one solute's outer waters scatter by about 6 kJ/mol, which here is a standard deviation of about 1.5 in the value.", "log₁₀ K of binding": {"ωB97M-V": 0.5, "PBE0-D3(BJ)": 1.1, "r²SCAN-D4": 0.9}, "agreement": "The 3 methods agree in sign, and span 0.6. They share the structures and the model of the water, whose errors aren't in that spread."}, {"model": "with no outer waters", "equation": "[CuBr(H₂O)₄]⁺ + Br⁻ ⇌ [CuBr₂(H₂O)₃] + H₂O", "known_error": "Against 553 binding constants that were measured, or follow from measured constants, ωB97M-V's values with no outer waters were 9.3 powers of ten off on average (185% of their mean size), with a mean error of +9.3. The other methods' average misses were: PBE0-D3(BJ) 10.0, r²SCAN-D4 10.1, LC-ωPBE-D3(BJ) 10.4, CCSD(T) 9.1 (on 188). Between like-charged cases that differ only in the ion or the ligand, the 2741 changes were off by 121% of their measured mean size, and 93% of the 1754 of a power of ten or more had the right sign. Within one oxidation state, the 2708 changes were off by 120% of their measured mean size, and 93% of the 1736 of a power of ten or more had the right sign. The check of ωB97M-V, whose marks were 2 powers of ten, 50% and 85%, was missed. For the 270 with a ligand that we class, like this one, as binding by one donor, the mean error was +6.9, with a standard deviation of 5.1. For the 47 with this case's charges, the mean error was +7.4, with a standard deviation of 4.2. For the 59 with this ion, the mean error was +9.6, with a standard deviation of 5.4. For the 9 with this ligand, the mean error was +8.0, with a standard deviation of 1.6.", "log₁₀ K of binding": {"ωB97M-V": 6.3, "PBE0-D3(BJ)": 7.1, "r²SCAN-D4": 7.3, "LC-ωPBE-D3(BJ)": 7.2}, "agreement": "The 4 methods agree in sign, and span 1.0, or 16% of ωB97M-V's value. They share the structures and the model of the water, whose errors aren't in that spread.", "in_another_continuum": {"ωB97M-V in C-PCM": 5.6}}], "free_energy's_parts_kJ_per_mol": {"ωB97M-V energy in a vacuum": -496.4, "ωB97M-V SMD solvation": 463.1, "B3LYP-D4 nuclear motion, with spin and symmetry": -2.5, "total with no outer waters": -35.8, "ωB97M-V change to the model with outer waters": 32.8, "total with 12 outer waters": -2.9}, "species": [{"species": "[CuBr(H₂O)₄]⁺", "spin": "doublet", "spins_tried": ["doublet"], "ωB97M-V_⟨S²⟩": 0.752, "coordination_number": 5, "shape": "square pyramidal", "opposite_each_other": ["Br and H₂O", "H₂O and H₂O"], "bonds_to_the_centre": [{"donor": "Br", "B3LYP-D4_lengths_Å": [2.416], "ωB97M-V_bond_orders": [0.41]}, {"donor": "H₂O", "B3LYP-D4_lengths_Å": [2.015, 2.017, 2.06, 2.258], "ωB97M-V_bond_orders": [0.18, 0.18, 0.14, 0.07]}], "ωB97M-V_charges_e": {"Cu": 1.37, "Br": -0.71, "H₂O, on average": 0.08}, "ωB97M-V_spin_on_the_centre": 0.73, "most_positive_proton": {"on": "O", "ωB97M-V_charge_e": 0.444, "B3LYP-D4_bond_length_Å": 0.974}, "ωB97M-V_levels_eV": {"highest filled": -9.785, "lowest empty": -1.459}, "ωB97M-V_dipole_D": 13.85, "ωB97M-V_SMD_solvation_energy_kJ_per_mol": -352.8, "B3LYP-D4_zero_point_energy_kJ_per_mol": 260.3, "symmetry_number": 1, "searched": {"relaxations by the learned potential": 132, "constitutions ranked by DFT": 4, "forms that DFT began to relax": 6}, "other_forms": [{"form": "[CuBr(H₂O)₅]⁺", "spin": "doublet", "shape": "octahedral", "donors": {"Br": 1, "H₂O": 5}, "free_energy_above_it_with_no_outer_waters_kJ_per_mol": {"ωB97M-V": 5.0, "PBE0-D3(BJ)": 7.8, "r²SCAN-D4": 5.2, "LC-ωPBE-D3(BJ)": 10.2}}, {"form": "[CuBr(H₂O)₃]⁺", "spin": "doublet", "shape": "square planar", "donors": {"Br": 1, "H₂O": 3}, "free_energy_above_it_with_no_outer_waters_kJ_per_mol": {"ωB97M-V": 16.3, "PBE0-D3(BJ)": 13.7, "r²SCAN-D4": 17.2, "LC-ωPBE-D3(BJ)": 11.6}}], "forms_compared_with_outer_waters": {"about": "Each is from its own search, and as DFT left it. Their free energies are by ωB97M-V and the learned potential's vibrations, and are unsure by about 10 kJ/mol. ", "forms": [{"form": "[CuBr(H₂O)₄]⁺", "spin": "doublet", "shape": "square pyramidal", "donors": {"Br": 1, "H₂O": 4}, "free_energy_kJ_per_mol": 0}, {"form": "[CuBr(H₂O)₅]⁺", "spin": "doublet", "shape": "octahedral", "donors": {"Br": 1, "H₂O": 5}, "free_energy_kJ_per_mol": 1}]}, "its_clusters_with_outer_waters": [{"hydrogen_bonds_given_to_the_outer_waters": 8, "hydrogen_bonds_taken_from_them": 5, "ωB97M-V_charge_on_them_e": 0.41, "B3LYP-D4_bonds_to_the_centre_Å": {"Br": [2.504], "H₂O": [1.971, 1.987, 2.075, 2.264]}, "ωB97M-V_chemical_potential_less_that_with_no_outer_waters_kJ_per_mol": -21.4}]}, {"species": "Br⁻", "spin": "singlet", "ωB97M-V_most_negative_donor's_charge_e": -1.0, "ωB97M-V_levels_eV": {"highest filled": -8.432, "lowest empty": 1.622}, "ωB97M-V_dipole_D": 0.0, "ωB97M-V_SMD_solvation_energy_kJ_per_mol": -253.0, "B3LYP-D4_zero_point_energy_kJ_per_mol": 0.0, "symmetry_number": 1, "its_clusters_with_outer_waters": [{"hydrogen_bonds_given_to_the_outer_waters": 0, "hydrogen_bonds_taken_from_them": 4, "ωB97M-V_charge_on_them_e": -0.25, "ωB97M-V_chemical_potential_less_that_with_no_outer_waters_kJ_per_mol": -22.8}, {"hydrogen_bonds_given_to_the_outer_waters": 0, "hydrogen_bonds_taken_from_them": 5, "ωB97M-V_charge_on_them_e": -0.27, "ωB97M-V_chemical_potential_less_that_with_no_outer_waters_kJ_per_mol": -19.4}, {"hydrogen_bonds_given_to_the_outer_waters": 0, "hydrogen_bonds_taken_from_them": 4, "ωB97M-V_charge_on_them_e": -0.24, "ωB97M-V_chemical_potential_less_that_with_no_outer_waters_kJ_per_mol": -23.0}]}, {"species": "[CuBr₂(H₂O)₃]", "spin": "doublet", "spins_tried": ["doublet"], "ωB97M-V_⟨S²⟩": 0.753, "coordination_number": 5, "shape": "square pyramidal", "opposite_each_other": ["Br and Br", "H₂O and H₂O"], "bonds_to_the_centre": [{"donor": "Br", "B3LYP-D4_lengths_Å": [2.456, 2.457], "ωB97M-V_bond_orders": [0.33, 0.33]}, {"donor": "H₂O", "B3LYP-D4_lengths_Å": [2.037, 2.037, 2.314], "ωB97M-V_bond_orders": [0.17, 0.17, 0.06]}], "ωB97M-V_charges_e": {"Cu": 1.27, "Br, on average": -0.74, "H₂O, on average": 0.07}, "ωB97M-V_spin_on_the_centre": 0.69, "most_positive_proton": {"on": "O", "ωB97M-V_charge_e": 0.434, "B3LYP-D4_bond_length_Å": 0.973}, "ωB97M-V_levels_eV": {"highest filled": -9.502, "lowest empty": -1.449}, "ωB97M-V_dipole_D": 7.4, "ωB97M-V_SMD_solvation_energy_kJ_per_mol": -111.9, "B3LYP-D4_zero_point_energy_kJ_per_mol": 196.2, "symmetry_number": 2, "searched": {"relaxations by the learned potential": 132, "constitutions ranked by DFT": 8, "forms that DFT began to relax": 6}, "other_forms": [{"form": "[CuBr₂(H₂O)₄]", "spin": "doublet", "shape": "octahedral", "donors": {"Br": 2, "H₂O": 4}, "free_energy_above_it_with_no_outer_waters_kJ_per_mol": {"ωB97M-V": 10.7, "PBE0-D3(BJ)": 13.6, "r²SCAN-D4": 10.8, "LC-ωPBE-D3(BJ)": 15.6}}, {"form": "[CuBr₂(H₂O)₂]", "spin": "doublet", "shape": "square planar", "donors": {"Br": 2, "H₂O": 2}, "free_energy_above_it_with_no_outer_waters_kJ_per_mol": {"ωB97M-V": 2.2, "PBE0-D3(BJ)": -1.6, "r²SCAN-D4": -0.1, "LC-ωPBE-D3(BJ)": -3.6}}], "B3LYP-D4_harmonic_wavenumbers_cm⁻¹": "39 63 82 101 105 110 128 134 156 191 193 207 239 302 342 367 448 484 495 634 652 1556 1567 1575 3719 3723 3757 3800 3801 3836", "B3LYP-D4_atoms_Å": "Cu 0.000 0.000 0.000; Br 0.154 2.441 -0.237; Br -0.581 -2.337 0.483; O -1.193 -0.068 -1.649; O 1.948 -0.467 -1.158; O 0.844 0.152 1.848; H 2.377 -1.278 -0.841; H -0.951 0.597 -2.317; H 1.291 -0.663 2.134; H -1.166 -0.929 -2.101; H 1.507 0.861 1.906; H 2.615 0.228 -1.036", "forms_compared_with_outer_waters": {"about": "Each is from its own search, and as DFT left it. Their free energies are by ωB97M-V and the learned potential's vibrations, and are unsure by about 10 kJ/mol. ", "forms": [{"form": "[CuBr₂(H₂O)₃]", "spin": "doublet", "shape": "square pyramidal", "donors": {"Br": 2, "H₂O": 3}, "free_energy_kJ_per_mol": 0}, {"form": "[CuBr₂(H₂O)₃]", "spin": "doublet", "shape": "trigonal bipyramidal", "donors": {"Br": 2, "H₂O": 3}, "free_energy_kJ_per_mol": 7}]}, "its_clusters_with_outer_waters": [{"hydrogen_bonds_given_to_the_outer_waters": 6, "hydrogen_bonds_taken_from_them": 5, "ωB97M-V_charge_on_them_e": 0.25, "B3LYP-D4_bonds_to_the_centre_Å": {"Br": [2.529, 2.543], "H₂O": [1.983, 1.985, 2.252]}, "ωB97M-V_chemical_potential_less_that_with_no_outer_waters_kJ_per_mol": -19.3}], "the_first_cluster's_B3LYP-D4_atoms_Å": "Cu 0.000 0.000 0.000; Br -1.174 2.213 -0.350; Br -0.023 -2.370 0.923; O -0.936 -0.689 -1.607; O 2.008 0.104 -1.014; O 0.820 0.705 1.665; H 2.347 -0.822 -1.029; H -0.954 -0.056 -2.364; H 1.511 0.080 2.015; H -0.633 -1.566 -1.978; H 1.313 1.561 1.490; H 2.729 0.616 -0.572; O 4.257 1.205 0.143; H 4.766 1.525 -0.641; H 4.568 0.296 0.349; O 2.166 -2.171 -3.785; H 2.578 -2.499 -4.598; H 2.069 -1.192 -3.890; O 2.604 -1.108 2.612; H 3.362 -1.229 1.992; H 2.001 -1.840 2.389; O 2.817 -2.535 -1.121; H 1.999 -2.865 -0.707; H 2.665 -2.554 -2.094; O 1.562 4.009 -1.161; H 0.715 3.522 -1.154; H 2.069 3.638 -1.920; O 1.803 0.566 -3.648; H 1.870 0.439 -2.665; H 0.858 0.788 -3.789; O 4.600 -1.472 0.709; H 4.094 -1.938 0.005; H 5.384 -2.013 0.884; O 3.058 2.963 -3.278; H 3.084 3.517 -4.074; H 2.606 2.123 -3.547; O 2.361 2.852 1.236; H 2.101 3.322 0.408; H 3.129 2.305 0.955; O -0.240 -2.994 -2.758; H 0.625 -2.795 -3.189; H -0.040 -3.665 -2.087; O -0.925 1.203 -3.597; H -1.618 1.199 -4.276; H -1.138 1.948 -3.006; O 5.436 2.257 -2.094; H 4.623 2.519 -2.591; H 5.877 1.606 -2.659"}], "run_times": ["a search by a learned potential (OrbMol-v2, with a cheap continuum), with single points and forces by B3LYP-D4 in C-PCM water in PySCF, 2 runs (15 to 17 atoms): 208 to 310 s each on 8 vCPUs (AMD EPYC, Intel Xeon).", "relaxation of the likeliest forms by B3LYP-D4 in C-PCM water, in PySCF, 2 runs (15 to 17 atoms): 340 to 540 s each on 8 vCPUs (AMD EPYC).", "a search by a learned potential (OrbMol-v2, with a cheap continuum), with single points by B3LYP-D4 in C-PCM water in PySCF (3 atoms): 18 s on 8 vCPUs (AMD EPYC).", "relaxation of the likeliest forms by B3LYP-D4 in C-PCM water, in PySCF (3 atoms): 17 s on 4 vCPUs (AMD EPYC).", "vibrations by B3LYP-D4 in C-PCM water, in PySCF (3 atoms): 5 s on 4 vCPUs (AMD EPYC).", "def2-TZVPD single points in PySCF, in four functionals in SMD water, and in ωB97M-V also in C-PCM and a vacuum, 10 runs (1 to 17 atoms): 11 to 1,151 s each on 4 vCPUs (AMD EPYC, Intel Xeon).", "vibrations by B3LYP-D4 in C-PCM water, in PySCF, 6 runs (9 to 17 atoms): 100 to 382 s each on 16 vCPUs (AMD EPYC, Intel Xeon).", "a search of outer waters by a learned potential (OrbMol-v2, with a cheap continuum), 7 runs (37 to 53 atoms): 426 to 1,032 s each on 32 vCPUs (AMD EPYC, Intel Xeon).", "relaxation with outer waters by B3LYP-D4 in C-PCM water, in PySCF, 7 runs (37 to 53 atoms): 309 to 4,311 s each on 16 vCPUs (AMD EPYC, Intel Xeon).", "def2-TZVPD single points in PySCF, in three functionals in SMD water, 3 runs (48 to 53 atoms): 1,289 to 2,110 s each on 16 vCPUs (AMD EPYC, Intel Xeon).", "vibrations with outer waters by B3LYP-D4 in C-PCM water, in PySCF, 9 runs (37 to 50 atoms): 790 to 2,973 s each on 32 vCPUs (AMD EPYC, Intel Xeon).", "single point by B3LYP-D4 in C-PCM water, in PySCF (1 atoms): 13 s on 4 vCPUs (AMD EPYC).", "def2-TZVPD single points in PySCF, in three functionals in SMD water, 3 runs (37 atoms): 606 to 923 s each on 8 vCPUs (AMD EPYC).", "def2-TZVPD single points in PySCF, in three functionals in SMD water (51 atoms): 1,370 s on 32 vCPUs (AMD EPYC)."]}